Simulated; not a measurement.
{"formula": "Ca2RhTiO6", "space_group": "P2_1/c", "property": "magnetic ground state among collinear orders", "method": {"name": "r²SCAN", "program": "dft", "known_error": "On oxides and halides that come out as metals without a U in our tests, it told rightly whether a magnet has a net moment or is an antiferromagnet in 25 of 44, and gave moments to 32 of 38 that have no magnetic order. Its competing phases and elements may have used one too. Put on one zero, their energies agreed within 0.13 meV per atom in nine of ten, but about one magnetic run in fifty ended in another state."}, "notes": ["The moments are spins alone, and a site's is that within a sphere whose radius is about 0.4 of its atom's shortest bond. That holds only a third to three quarters of a 4d or 5d ion's spin.", "A label such as O1 counts that element's sites, in the structure's order.", "Without a U, r²SCAN can turn an insulating oxide or halide with moments into a metal.", "r²SCAN can give a metal moments that are too large, or that the real one lacks, and can choose the wrong order."], "caution": "Some of these results are doubtful; see the notes after them.", "structure": {"cell": {"a": 5.36, "b": 5.476, "c": 9.315, "beta": 125.03}, "sites": [["Ca", "4e", 0.2388, 0.0488, 0.7497], ["Rh", "2a", 0, 0, 0], ["Ti", "2d", 0.5, 0, 0.5], ["O", "4e", 0.1645, 0.2045, 0.458], ["O", "4e", 0.2542, 0.7101, 0.4564], ["O", "4e", 0.334, 0.0206, 0.2524]], "relaxed_in": "r²SCAN", "starting_structure": "a calculated one from the Alexandria database"}, "values": {"magnetic_order": "ferromagnetic", "kind_of_order_is_decided_in_this_method": true, "net_moment_μB_per_formula_unit": 1.0, "magnetisation_T": 0.1, "site_moments_μB": {"Rh": 0.48, "O1": 0.08, "O2": 0.06, "O3": 0.08}, "spin_polarisation_at_fermi_level_percent": -100, "whole_band_gap_of_the_insulating_spin_eV": 1.65, "list_of_orders": [{"order": "parallel spins", "energy_meV_per_magnetic_atom": 0}, {"order": "spins opposed in half of the Rh–Rh pairs at 5.36 Å, 1/4 at 5.41 Å and none at 5.48 Å", "energy_meV_per_magnetic_atom": 15.4}, {"order": "spins opposed in all of the Rh–Rh pairs at 5.36 Å, half at 5.41 Å and none at 5.48 Å", "energy_meV_per_magnetic_atom": 22}, {"order": "spins opposed in none of the Rh–Rh pairs at 5.36 Å, half at 5.41 Å and none at 5.48 Å", "energy_meV_per_magnetic_atom": 23}]}, "ground_state": {"method": "r²SCAN", "program": "dft", "energy_above_hull_meV_per_atom": 22}, "notes_on_the_results": {"notes": ["By their coarse meshes of k-points, the list's energies can be several meV off.", "The polarisation is averaged over about 0.1 eV, and is negative since it favours the minority spin.", "This is the lowest state found from 12 collinear starts. The list's distances and energies, per Rh, are from rougher runs with fewer k-points, on the structure relaxed from parallel spins. With the two compared states relaxed and with the full k-points, the best other state of short period lies 15.9 meV per Rh higher. An order that turns over less often, as with two layers up and two down, lies closer to parallel spins, at +14.3 meV per Rh with the full k-points, but isn't counted as the best other state. The list leaves out further states, from +27 up.", "It is a half-metal, with its gap in the majority spin.", "The ground state leaves out spin–orbit coupling, which is strong on Rh, and can change or remove the moments, and with them the order and any gap."]}}